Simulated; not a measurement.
{"formula": "SeF", "space_group": "P1", "property": "band gap", "method": {"name": "HSE06, without phonons or spin–orbit coupling, but for the values that name the coupling", "program": "dft", "known_error": "In our tests on 150 semiconductors to which it gave 1 to 4 eV, HSE06 missed the measured gap by 0.3 eV on average, and was up to about 1 eV too narrow in ionic ones."}, "notes": ["HSE06's band edges were sought on its k-mesh, at points where the ground state's bands lie at or near their edges, and where its own levels pointed to a narrower gap. So a place that symmetry doesn't fix is usually taken from those bands, and is only rough.", "The change that spin–orbit coupling makes to the gap is from HSE06 made self-consistent with it.", "In our tests on 16 gaps under 4 eV, HSE06 with the coupling was 0.2 eV narrower than measured on average, and it can be 1 eV narrower in an ionic crystal.", "Coordinates of k are in the reciprocal axes of the conventional cell."], "caution": "The crystal's structure or ground state is in some doubt; see the notes after the results.", "structure": {"cell": {"a": 4.84, "b": 4.476, "c": 8.126, "alpha": 85.95, "beta": 69.21, "gamma": 83.68}, "sites": [["Se", "1a", 0, 0, 0], ["Se", "1a", 0.3044, 0.6452, 0.4569], ["Se", "1a", 0.4995, 0.6561, 0.6843], ["Se", "1a", 0.8798, 0.9794, 0.5654], ["F", "1a", -0.0437, 0.36, 0.8847], ["F", "1a", 0.3178, 0.1296, 0.0058], ["F", "1a", 0.7604, 0.1733, 0.1858], ["F", "1a", 1.0683, 0.7006, 0.1444]], "relaxed_in": "r²SCAN+rVV10", "starting_structure": "a calculated one from the Alexandria database"}, "values": {"band_gap_eV": 2.57, "gap_type": "indirect", "valence_top_at": "near k = (−0.39, 0.41, 0.04)", "conduction_bottom_at": "near k = (0.45, −0.31, 0.52)", "least_direct_gap_eV": 2.65, "least_direct_gap_at": "near k = (0.42, −0.36, 0.48)", "band_gap_with_spin_orbit_eV": 2.44, "least_direct_gap_with_spin_orbit_eV": 2.52}, "ground_state": {"method": "r²SCAN+rVV10", "program": "dft", "energy_above_hull_meV_per_atom": 33, "band_gap_eV": 1.93, "magnetic_order": "none"}, "notes_on_the_results": {"notes": ["The remaining notes are on the crystal's structure and ground state.", "The crystal's relaxation moved far from the starting structure."]}, "run_times": {"this_property": ["HSE06 single point with band energies, 2 runs (8 atoms): 28 s (40 k-points, bands at 8 k-points) and 33 s (75 k-points, bands at 11 k-points) on 16 vCPUs (AMD EPYC).", "r²SCAN+SOC single point with band energies (8 atoms, 40 k-points, with a search for the band edges over many further k-points): 13 s on 16 vCPUs (AMD EPYC).", "HSE06+SOC single point with band energies (8 atoms, 40 k-points, bands at 5 k-points): 3.1 min on 16 vCPUs (AMD EPYC).", "r²SCAN single point (8 atoms, 72 k-points): 16 s on 4 vCPUs (AMD EPYC).", "r²SCAN single point (8 atoms, 270 k-points): 12 s on 16 vCPUs (AMD EPYC).", "r²SCAN single point with band energies (8 atoms, 72 k-points, bands at 202 k-points): 16 s on 16 vCPUs (AMD EPYC).", "r²SCAN single point with band energies, 2 runs (8 atoms, 72 k-points): 15 s (bands at 31 k-points) and 17 s (bands at 15 k-points) on 4 vCPUs (AMD EPYC).", "Together these used 81 vCPU-minutes."]}}